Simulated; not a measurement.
{"formula": "V6WRu", "space_group": "Amm2", "property": "electric field gradients and quadrupole couplings", "method": {"name": "r²SCAN", "program": "dft", "known_error": "In our tests on 74 crystals, none a known magnet or with a U, 83 quadrupole couplings lay typically 10% from the measured ones, but small ones can be far off, and in four salts with nearly degenerate d orbitals Fe's Mössbauer splittings were mostly 1.6 to 3 times too large."}, "notes": ["The gradients are for atoms at rest. Vzz is the tensor's principal value of largest size. A coupling is the size of eQVzz/h, for the isotope's tabulated quadrupole moment Q (Stone, IAEA, INDC(NDS)-0833, 2021). A site's number counts its element's sites in the structure's order.", "Spin–orbit coupling is left out, which can move the gradients at and beside W. In our tests it moved some heavy elements' by next to nothing, and Bi's in Bi₂Se₃ by over half.", "We haven't compared a gradient at W with measurement, so the known error doesn't cover it.", "The gradients are those of the magnetic state, whose order, uneven filling of the orbitals or slight distortion can give a site a gradient or an asymmetry that the structure's symmetry forbids. Where it makes a site's atoms differ, the largest is given. An NQR line leaves out the hyperfine field of that order, which would split it."], "caution": "Some of these results are doubtful; see the notes after them.", "structure": {"cell": {"a": 4.265, "b": 6.019, "c": 8.422}, "sites": [["V", "2a", 0, 0, 0], ["V", "2b", 0.5, 0, 0.2423], ["V", "4d", 0, 0.2487, 0.2448], ["V", "4e", 0.5, 0.2469, 0.9949], ["W", "2a", 0, 0, 0.4919], ["Ru", "2b", 0.5, 0, 0.747]], "relaxed_in": "r²SCAN", "starting_structure": "a calculated one from the Alexandria database"}, "values": {"sites": {"V1": {"Vzz_1e21_V_per_m2": -1.21, "asymmetry": 0.02, "Vzz_axis": "along b", "isotope": "51V", "quadrupole_coupling_size_MHz": 1.53, "highest_NQR_line_MHz": 0.327}, "V2": {"Vzz_1e21_V_per_m2": 2.17, "asymmetry": 0.09, "Vzz_axis": "along b", "isotope": "51V", "quadrupole_coupling_size_MHz": 2.73, "highest_NQR_line_MHz": 0.585}, "V3": {"Vzz_1e21_V_per_m2": -0.96, "asymmetry": 0.07, "Vzz_axis": "towards a neighbouring W", "isotope": "51V", "quadrupole_coupling_size_MHz": 1.21, "highest_NQR_line_MHz": 0.259}, "V4": {"Vzz_1e21_V_per_m2": 0.61, "asymmetry": 0.65, "Vzz_axis": "at 19° to its shortest bond (to Ru)", "isotope": "51V", "quadrupole_coupling_size_MHz": 0.769, "highest_NQR_line_MHz": 0.157}, "W": {"Vzz_1e21_V_per_m2": -7.0, "asymmetry": 0.52}, "Ru": {"Vzz_1e21_V_per_m2": 0.45, "asymmetry": 0.07, "isotope": "101Ru", "quadrupole_coupling_size_MHz": 5.05, "highest_NQR_line_MHz": 1.51}}}, "ground_state": {"method": "r²SCAN", "program": "dft", "energy_above_hull_meV_per_atom": 16, "magnetic_order": "ferromagnetic", "kind_of_order_is_decided_in_this_method": false}, "notes_on_the_results": {"notes": ["By Löwdin's projections, V1's d orbitals hold 4.01 electrons, and dxy + dx²−y² − (dxz + dyz)/2 − dz² is −0.02, with z along the axis of Vzz; V2's d orbitals hold 3.99 electrons, and dxy + dx²−y² − (dxz + dyz)/2 − dz² is −0.03, with z along the axis of Vzz; V3's d orbitals hold 3.97 electrons, and dxy + dx²−y² − (dxz + dyz)/2 − dz² is −0.08, with z along the axis of Vzz. These counts move charge from anions to cations, so they compare only between sites with like neighbours, and to about 0.03 electron. A positive imbalance makes Vzz more positive, but uneven p orbitals, which aren't counted, often outweigh it.", "At W and Ru, a coarser mesh of k-points may change the gradient by up to a quarter, or by 0.04 × 10²¹ V/m² where it is small.", "The remaining notes are on the crystal's structure and ground state.", "The magnetic order is undecided, since the lowest states are too close to rank with confidence. DFT often gives a metal weak moments that the real one lacks, so this one's may not be real."]}, "run_times": {"this_property": ["r²SCAN single point with electric field gradients, 2 runs (8 atoms, spin-polarised): 2.1 min (1,728 k-points) and 3.8 min (3,840 k-points) on 16 vCPUs (AMD EPYC).", "r²SCAN single point (8 atoms, 768 k-points, spin-polarised): 76 s on 16 vCPUs (AMD EPYC).", "Together these used 1.9 vCPU-hours."]}}